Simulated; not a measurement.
{"formula": "Ni8SnAs2", "space_group": "P-1", "property": "Mössbauer parameters", "of": {"nucleus": "119Sn"}, "method": {"name": "r²SCAN", "program": "dft", "known_error": "In our tests its isomer shifts missed 27 measured ones by 0.12 mm/s on average, and its splittings were typically a quarter off, and too large for tin(II)."}, "notes": ["The parameters are for atoms at rest. Velocities are for the γ ray of 23.87 keV. The splitting has the sign of eQVzz, for the excited level's tabulated quadrupole moment Q of −132 mb (Stone, IAEA, INDC(NDS)-0833, 2021).", "The isomer shift is against CaSnO₃ or SnO₂, from the density at the nucleus by a straight line that is fitted to the measured shifts of 27 sites. How well it ranks similar crystals hasn't been tested.", "Spin–orbit coupling is left out, which can move the gradients at and beside Sn. In our tests it moved some heavy elements' by next to nothing, and Bi's in Bi₂Se₃ by over half."], "structure": {"cell": {"a": 4.462, "b": 5.037, "c": 6.773, "alpha": 108.19, "beta": 106.91, "gamma": 97.83}, "sites": [["Ni", "2i", 0.1909, 0.9481, 0.38], ["Ni", "2i", 0.2032, 0.4585, 0.3602], ["Ni", "2i", 0.2697, 0.6024, 0.0233], ["Ni", "2i", 0.375, 0.8745, 0.7596], ["Sn", "1a", 0, 0, 0], ["As", "2i", 0.3008, 0.3595, 0.6814]], "relaxed_in": "r²SCAN", "starting_structure": "a calculated one from the Alexandria database"}, "values": {"sites": {"Sn": {"isomer_shift_mm_per_s": 1.4, "quadrupole_splitting_mm_per_s": -1.51, "Vzz_1e21_V_per_m2": 18.1, "asymmetry": 0.19, "Vzz_axis": "at 79° to its shortest bond (to Ni)"}}}, "ground_state": {"method": "r²SCAN", "program": "dft", "energy_above_hull_meV_per_atom": 34, "magnetic_order": "none"}, "notes_on_the_results": {"notes": ["By Löwdin's projections, Sn's valence shell holds 1.44 s and 3.17 p electrons, of which the p orbital along the axis of Vzz holds 0.95 electrons, and the two across it 1.11 each on average. These counts move charge from anions to cations, so they compare only between sites with like neighbours, and to about 0.03 electron. In our tests an imbalance of under 0.2 electron followed the gradient poorly. In a few test crystals an s electron was worth about +3.6 mm/s of shift, and a p electron −0.4."]}, "run_times": {"this_property": ["r²SCAN single point with electric field gradients, 2 runs (11 atoms): 38 s (700 k-points) and 60 s (1,440 k-points) on 16 vCPUs (AMD EPYC).", "r²SCAN single point (11 atoms, 700 k-points): 43 s on 16 vCPUs (AMD EPYC).", "Together these used 38 vCPU-minutes."]}}